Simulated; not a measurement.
{"formula": "CuTaO3", "space_group": "R-3", "property": "electric field gradients and quadrupole couplings", "method": {"name": "r²SCAN", "program": "dft", "known_error": "In our tests on 74 crystals, 83 quadrupole couplings of various elements lay typically 10% from the measured ones, and within 25% four times in five, though small ones can be far off."}, "notes": ["The gradients are for atoms at rest. Vzz is the tensor's principal value of largest size. A coupling is the size of eQVzz/h, for the isotope's tabulated quadrupole moment Q (Stone, IAEA, INDC(NDS)-0833, 2021).", "Spin–orbit coupling is left out, which can move the gradients at and beside Ta. In our tests it moved some heavy elements' by next to nothing, and Bi's in Bi₂Se₃ by over half.", "The remaining notes are on the crystal's structure and ground state.", "r²SCAN binds monovalent Cu in oxides too weakly against divalent Cu and the metal, by about 0.1 eV for each Cu atom in our test against measurement. So it makes Cu₂O unstable against CuO and Cu, though the real one is stable.", "r²SCAN puts Cu's and Ag's filled d levels too high, so such a compound's gap is typically 0.8 to 1.5 eV too narrow, and can close."], "caution": "The crystal's structure or ground state is in some doubt; see the notes after the results.", "values": {"sites": {"Cu": {"Vzz_1e21_V_per_m2": 4.33, "asymmetry": 0.0, "Vzz_axis": "along c", "isotope": "63Cu", "quadrupole_coupling_size_MHz": 23.0, "highest_NQR_line_MHz": 11.5}, "Ta": {"Vzz_1e21_V_per_m2": 16.2, "asymmetry": 0.0, "isotope": "181Ta", "quadrupole_coupling_size_MHz": 1239, "highest_NQR_line_MHz": 266}, "O": {"Vzz_1e21_V_per_m2": 2.55, "asymmetry": 0.35, "isotope": "17O", "quadrupole_coupling_size_MHz": 1.58, "highest_NQR_line_MHz": 0.462}}}, "structure": {"cell": {"a": 5.281, "c": 14.358}, "sites": [["Cu", "6c", 0, 0, 0.12], ["Ta", "6c", 0, 0, 0.3475], ["O", "18f", 0.012, 0.3749, 0.9242]], "relaxed_in": "r²SCAN", "starting_structure": "a calculated one from the Open Quantum Materials Database"}, "ground_state": {"method": "r²SCAN", "program": "dft", "energy_above_hull_meV_per_atom": 146, "magnetic_order": "none"}, "notes_on_the_results": {"notes": ["By Löwdin's projections, Cu's d orbitals hold 9.79 electrons, and dxy + dx²−y² − (dxz + dyz)/2 − dz² is −0.04, with z along the axis of Vzz. These counts move charge from anions to cations, so they compare only between sites with like neighbours, and to about 0.03 electron. A positive imbalance makes Vzz more positive, but uneven p orbitals, which aren't counted, often outweigh it.", "The remaining notes are on the crystal's structure and ground state.", "Another structure of this formula, one from the Materials Project in space group C2/m, lies 104 meV per atom below the crystal."]}, "run_times": {"this_property": ["r²SCAN single point with electric field gradients (10 atoms, 7×7×7 k-mesh): 13 s on 4 vCPUs (AMD EPYC).", "r²SCAN single point (10 atoms, 7×7×7 k-mesh): 12 s on 4 vCPUs (AMD EPYC).", "Together these used 1.7 vCPU-minutes."]}}